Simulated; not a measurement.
{"material": "amorphous Zr₅₈Ta₃₆Ti₆ oxide", "nominal_atomic_percent": {"O": 68.55, "Ta": 11.32, "Ti": 1.89, "Zr": 18.24}, "how_its_cells_were_made": "The learned potential PET-MAD-S 1.6 cooled 6 melts of about 101 atoms (starting temperature 4000 to 4500 K) at 89 to 99 K/ps, with its pressure corrected to DFT's, to 45% of their starting temperature, and then to 300 K in a few ps. VASP, in r²SCAN+rVV10 without spin, then relaxed each glass's atoms and volume at 0 K. Springs kept the hot anions from pairing. So fast a quench leaves more disorder than a real glass has, and the composition may really crystallise or unmix.", "cell": "Number 1 of 6. One cell's values scatter about the glass's.", "atoms_in_the_cell": {"O": 70, "Ta": 12, "Ti": 2, "Zr": 18}, "structure": {"method": "A learned potential's quench, last relaxed in r²SCAN+rVV10 by our DFT code.", "cubic_cell_side_angstrom": 10.892, "positions_angstrom": {"O": [[10.33, 9.07, 4.66], [10.27, 5.32, 5.07], [7.87, 0.28, 4.61], [4.63, 6.78, 6.03], [5.8, 0.94, 6.77], [7.02, 4.54, 3.06], [10.6, 9.06, 9.67], [2.05, 10.61, 8.53], [8.94, 1.53, 7.01], [5.5, 6.77, 3.64], [0.35, 6.1, 0.34], [4.9, 9.49, 6.52], [0.07, 2.6, 9.43], [0.26, 0.56, 10.8], [1.7, 4.61, 7.51], [5.05, 2.48, 1.47], [3.9, 6.04, 8.33], [3.74, 6.02, 0.58], [7.36, 5.2, 5.65], [3.26, 0.86, 5.9], [7.54, 5.53, 0.38], [3.93, 2.58, 4.19], [3.92, 2.06, 8.05], [5.82, 10.38, 1.32], [2.45, 5.87, 4.41], [3.21, 8.68, 3.54], [4.77, 8.23, 1.45], [5.09, 10.71, 3.87], [9.23, 7.83, 1.19], [4.68, 9.42, 9.0], [9.83, 5.1, 2.5], [0.33, 7.05, 3.6], [6.9, 8.74, 4.86], [7.07, 1.96, 2.76], [7.66, 10.19, 7.15], [9.86, 4.06, 0.04], [9.15, 7.67, 6.96], [2.42, 8.39, 10.03], [2.96, 10.47, 1.31], [10.39, 0.9, 4.72], [9.1, 0.69, 9.45], [9.44, 6.27, 9.6], [7.8, 2.66, 10.77], [1.99, 7.57, 1.67], [1.89, 4.8, 2.03], [1.14, 6.61, 8.93], [0.94, 1.77, 6.9], [7.81, 8.89, 10.11], [10.48, 2.03, 1.91], [1.05, 3.37, 4.26], [2.94, 8.17, 7.33], [5.9, 7.29, 9.49], [4.43, 4.64, 2.59], [2.17, 4.46, 10.14], [8.4, 6.87, 4.26], [6.61, 7.56, 7.11], [8.6, 0.55, 1.16], [9.78, 4.32, 7.67], [2.29, 2.23, 1.08], [0.15, 9.83, 1.77], [7.03, 2.76, 8.2], [4.83, 3.9, 10.09], [0.86, 7.31, 6.36], [10.77, 10.04, 7.26], [8.84, 3.21, 4.62], [6.39, 0.39, 9.79], [6.2, 2.91, 5.14], [1.61, 0.27, 3.42], [4.03, 4.15, 6.5], [7.35, 5.28, 8.31]], "Ta": [[1.41, 0.67, 1.52], [2.09, 6.75, 10.76], [10.09, 7.24, 5.36], [4.81, 7.71, 7.86], [5.62, 3.24, 3.25], [6.17, 10.36, 5.33], [6.47, 6.89, 5.2], [4.56, 2.43, 6.0], [0.88, 5.09, 3.52], [9.76, 2.16, 0.06], [7.53, 0.87, 8.26], [9.37, 6.03, 0.75]], "Ti": [[8.55, 4.99, 3.94], [4.27, 9.76, 2.4]], "Zr": [[7.99, 7.27, 8.66], [1.14, 8.55, 8.3], [2.59, 6.17, 6.48], [1.15, 8.81, 3.14], [0.29, 0.8, 8.46], [6.62, 1.24, 0.86], [9.0, 1.6, 3.42], [9.57, 9.67, 0.25], [3.4, 4.02, 8.52], [5.85, 9.06, 10.59], [3.47, 3.88, 0.89], [8.26, 3.66, 6.76], [9.38, 10.45, 5.9], [3.85, 10.89, 7.73], [1.46, 1.6, 5.02], [0.13, 4.78, 9.16], [3.78, 6.68, 2.59], [6.8, 4.29, 9.89]]}}, "density": {"method": "The volume that VASP's r²SCAN+rVV10 gave after the learned potential's quench.", "known_error": "It was 4% from the measured density (root mean square) in 45 oxide glasses and dense films.", "g_per_cm3": 6.46}, "thermal_conductivity": {"method": "Calculated by the harmonic theory of Allen and Feldman, in r²SCAN+rVV10 without spin, by our plane-wave PAW DFT code. That relaxed the cell's atoms again at its volume, to 0.003 eV/Å, and found its force constants by perturbation theory, at 500 eV and Γ. They were interpolated to 4×4×4 wavevectors, with the long-ranged forces of the Born charges. A mode's diffusivity sums its couplings to the others by the heat flux, and we gave that sum's delta function a Gaussian's standard deviation of 1.1 meV, which is four spacings of the lower half of the modes. The modes have Bose–Einstein statistics, and the structure is frozen at every temperature. Anharmonicity, the long free paths of sound waves, any electrons' heat and a film's interfaces are left out.", "known_error": "It usually reads low, and it failed its check on films. For about 55 bulk oxide glasses at room temperature, it gave a median 0.8 of the measured value, and 0.65 to 1.1 for eight in ten. About a quarter of those were measured as diffusivities, which we multiplied by our own heat capacities. For 19 oxide and nitride films the median was 0.8 too, but that range was 0.5 to 1.6, and it predicted the changes between one laboratory's films no better than assuming none. In–Zn and In–Ga–Zn oxides read 0.45 to 0.75, and no oxide of Hf or Zr could be checked. Other temperatures are nearly unchecked, and the cold values can be much lower still, as Si₃N₄'s was at 100 K.", "at_300_k_w_per_m_k": 0.89, "along_x_y_and_z_at_300_k_w_per_m_k": [0.85, 0.933, 0.887], "by_temperature_w_per_m_k": {"100 K": 0.428, "150 K": 0.604, "200 K": 0.732, "250 K": 0.824, "300 K": 0.89, "400 K": 0.973, "500 K": 1.02, "600 K": 1.05}}, "dielectric_response": {"method": "Perturbation theory in r²SCAN+rVV10 by our DFT code, on a shifted 2×2×2 mesh, with the ions' part from the harmonic modes at Γ. One soft mode can dominate that part in a cell.", "known_error": "These weren't themselves checked against measurements. In 356 oxide cells both constants were a median 2% above those of a method in VASP, whose static constant erred by about 25% against measured oxides. That one was 1.6 to 1.8 times too high for five of nine films with much La or Zr, and only 0.4 to 0.6 of the four highest measured constants, those of Nb₂O₅, SrTa₂O₆, LaLuO₃ and a bismuth borate.", "electronic_dielectric_constant": 4.67, "static_dielectric_constant": 22.7, "mean_born_charges_e": {"O": -2.55, "Ta": 5.97, "Ti": 5.05, "Zr": 5.38}}, "run_times": ["r²SCAN+rVV10 relaxation, perturbation theory with a field and Allen–Feldman sums in our DFT code (102 atoms): 643 s on 16 vCPUs (AMD EPYC)."]}